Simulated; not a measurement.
{"formula": "Sr3Rh", "space_group": "Cmcm", "property": "plasma frequency and Fermi velocity", "method": {"name": "r²SCAN+rVV10", "program": "The DFT code and BoltzTraP2 26.3.1", "known_error": "In our tests on 28 metals, its plasma frequencies missed the measured ones by 13% in the median and were mostly too high, most of all in the magnets Fe and FeSn, at 1.7 and 2.6 times the measured."}, "notes": ["BoltzTraP2 interpolated the bands from 144 irreducible k-points. The sums over the Fermi surface are at 300 K, without spin–orbit coupling. The plasma frequency is Drude's, unscreened. All electrons are taken to have one mean free path λ, which isn't calculated. Correlations that make electrons heavier are left out."], "values": {"plasma_frequency_eV": 2.66, "rms_fermi_velocity_1e5_m_per_s": 3.9, "resistivity_times_mean_free_path_1e-16_ohm_m2": 28.6, "lowest_plasma_frequency_eV": 2.33, "highest_plasma_frequency_eV": 3.12, "resistivity_times_mean_free_path_along_best_axis_1e-16_ohm_m2": 20.6, "resistivity_times_mean_free_path_along_worst_axis_1e-16_ohm_m2": 36.9}, "structure": {"cell": {"a": 4.236, "b": 13.753, "c": 10.06}, "sites": [["Sr", "4c", 0, 0.0897, 0.25], ["Sr", "8f", 0, 0.3485, 0.073], ["Rh", "4c", 0, 0.7432, 0.25]], "relaxed_in": "r²SCAN+rVV10", "starting_structure": "a calculated one from the Open Quantum Materials Database"}, "ground_state": {"method": "r²SCAN+rVV10", "program": "dft", "energy_above_hull_meV_per_atom": 11, "magnetic_order": "none"}, "notes_on_the_results": {"notes": ["The plasma frequency is 3.12 eV along a, 2.45 along b and 2.33 along c, with a root mean square of 2.66. On their own k-mesh, these sums have 0.65 states per eV and atom at the Fermi level.", "The resistivity times λ is 20.6 × 10⁻¹⁶ Ω m² along a, 34.0 along b and 36.9 along c, with a harmonic mean of 28.6."]}, "run_times": {"this_property": ["r²SCAN+rVV10 single point with band energies, 3 runs (8 atoms, 162 k-points): from 13 s (bands at 66 k-points) to 16 s (bands at 320 k-points) on 16 vCPUs (AMD EPYC), summing to 43 s.", "BoltzTraP2, band interpolation and Boltzmann transport, 2 runs (8 atoms, 4 bands): 3 s (66 irreducible k-points) and 3 s (144 irreducible k-points) on 4 vCPUs (AMD EPYC).", "Together these used 12 vCPU-minutes."]}}